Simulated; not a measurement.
{"formula": "CdSc2S4", "space_group": "Fd-3m", "property": "relaxed structure and ground state", "method": {"name": "r²SCAN+D4", "program": "dft", "in_general": "The crystal is relaxed with density functional theory in a plane-wave PAW code, using r²SCAN+D4, with spin. That is r²SCAN, a meta-GGA functional, with the D4 correction for dispersion forces. DFT starts from a learned potential's guess (PET-MAD or PET-OMat) where that lies near the starting structure, and from the starting structure too where the guess goes far. A few collinear magnetic orders are tried wherever a moment survives, and the relaxation keeps the starting symmetry unless such an order lowers it. All this is at 0 K, for perfectly ordered crystals, without zero-point energy, spin–orbit coupling or a Hubbard U. D4 adds an attraction between pairs of atoms, whose strength goes by their elements, their numbers of neighbours and their estimated charges, and a term for triples. For many elements the pairs' strength can change abruptly with the number of neighbours, which put steps of up to 40 meV per atom in the energies of their measured crystals as we scaled the cells. Such steps turned up with Be, Na, Mg, K, Ca, Cr, Mn, Fe, Co, Ni, Rb, Sr, Tc, Ru, Pd, In, Sn, Cs, Ba, Eu, Re, Os, Tl and Pb, though seldom with some of them. Smaller ones, of up to about 7 meV per atom, also turned up with some of the other elements, most often Mo and W."}, "structure": {"origin_choice": 2, "cell": {"a": 10.738}, "sites": [["Cd", "8a", 0.125, 0.125, 0.125], ["Sc", "16d", 0.5, 0.5, 0.5], ["S", "32e", 0.2601, 0.2601, 0.2601]], "relaxed_in": "r²SCAN+D4", "starting_structure": "a calculated one from the Materials Project", "before_relaxation": {"space_group": "Fd-3m", "origin_choice": 2, "cell": {"a": 10.79}, "sites": [["Cd", "8a", 0.125, 0.125, 0.125], ["Sc", "16d", 0.5, 0.5, 0.5], ["S", "32e", 0.2603, 0.2603, 0.2603]]}}, "values": {"volume_Å3_per_atom": 22.11, "density_g_per_cm3": 3.55, "formation_energy_eV_per_atom": -1.842, "band_gap_eV": 1.34, "least_direct_gap_eV": 1.34, "magnetic_order": "none"}, "notes_on_the_results": {"notes": ["Relaxed CdSc₂S₄: space group Fd-3m, 14 atoms in the primitive cell, 22.11 Å³ per atom, 3.55 g/cm³", "Neighbours: Cd has 4 S at 2.51 Å [CdS₄ tetrahedron]. Sc has 6 S at 2.58 Å [ScS₆ octahedron, angles 85 to 95°]. S has 1 Cd at 2.51 Å and 3 Sc at 2.58 Å. The shortest Sc–Sc distance is 3.80 Å.", "Formation energy: −1.842 eV per atom, from hcp Cd (space group P6_3/mmc), hcp Sc (space group P6_3/mmc, ferromagnetic in r²SCAN+D4, unlike the real metal; the moments lower it by about 40 meV per atom) and orthorhombic S₈ (space group Fddd).", "Magnetism: no moments survive from a start with parallel spins.", "Band gap (r²SCAN+D4): 1.34 eV, direct, at Γ."]}, "run_times": {"this_calculation": ["r²SCAN+D4 single point, 2 runs (14 atoms): 11 s (3×3×3 k-mesh, spin-polarised) and 12 s (5×5×5 k-mesh) on 4 vCPUs (AMD EPYC).", "r²SCAN+D4 relaxation (14 atoms, 3×3×3 k-mesh, 4 steps): 10 s on 4 vCPUs (AMD EPYC).", "r²SCAN+D4 single point with band energies, 2 runs (14 atoms, 3×3×3 k-mesh): 6 s (bands at 2 k-points) and 9 s (bands at 20 k-points) on 4 vCPUs (AMD EPYC).", "Together these used 3.2 vCPU-minutes."]}}